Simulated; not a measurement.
{"formula": "SrCoZr2N4", "space_group": "Cmcm", "property": "electric field gradients and quadrupole couplings", "method": {"name": "r²SCAN", "program": "dft", "known_error": "In our tests on 74 crystals, none a known magnet or with a U, 83 quadrupole couplings lay typically 10% from the measured ones, but small ones can be far off, and in four salts with nearly degenerate d orbitals Fe's Mössbauer splittings were mostly 1.6 to 3 times too large."}, "notes": ["The gradients are for atoms at rest. Vzz is the tensor's principal value of largest size. A coupling is the size of eQVzz/h, for the isotope's tabulated quadrupole moment Q (Stone, IAEA, INDC(NDS)-0833, 2021). A site's number counts its element's sites in the structure's order.", "The gradients are those of the magnetic state, whose order, uneven filling of the orbitals or slight distortion can give a site a gradient or an asymmetry that the structure's symmetry forbids. Where it makes a site's atoms differ, the largest is given. An NQR line leaves out the hyperfine field of that order, which would split it.", "The remaining notes are on the crystal's structure and ground state.", "r²SCAN can choose the wrong magnetic order, or give one to a crystal that really has none."], "caution": "Some of these results are doubtful; see the notes after them.", "values": {"sites": {"Sr": {"Vzz_1e21_V_per_m2": -4.69, "asymmetry": 0.07, "isotope": "87Sr", "quadrupole_coupling_size_MHz": 34.6, "highest_NQR_line_MHz": 5.76}, "Co": {"Vzz_1e21_V_per_m2": 3.13, "asymmetry": 0.93, "Vzz_axis": "towards a neighbouring N", "isotope": "59Co", "quadrupole_coupling_size_MHz": 31.8, "highest_NQR_line_MHz": 6.18}, "Zr": {"Vzz_1e21_V_per_m2": 2.77, "asymmetry": 0.27, "isotope": "91Zr", "quadrupole_coupling_size_MHz": 11.8, "highest_NQR_line_MHz": 3.49}, "N1": {"Vzz_1e21_V_per_m2": -1.59, "asymmetry": 0.55, "isotope": "14N", "quadrupole_coupling_size_MHz": 0.786, "highest_NQR_line_MHz": 0.696}, "N2": {"Vzz_1e21_V_per_m2": 1.94, "asymmetry": 0.64, "isotope": "14N", "quadrupole_coupling_size_MHz": 0.959, "highest_NQR_line_MHz": 0.872}, "N3": {"Vzz_1e21_V_per_m2": -0.97, "asymmetry": 0.96, "isotope": "14N", "quadrupole_coupling_size_MHz": 0.481, "highest_NQR_line_MHz": 0.476}}}, "structure": {"cell": {"a": 3.299, "b": 11.179, "c": 11.262}, "sites": [["Sr", "4c", 0, 0.1014, 0.25], ["Co", "4c", 0, 0.8356, 0.25], ["Zr", "8f", 0, 0.3657, 0.0507], ["N", "4a", 0, 0, 0], ["N", "4c", 0, 0.4257, 0.25], ["N", "8f", 0, 0.2594, 0.607]], "relaxed_in": "r²SCAN", "starting_structure": "a calculated one from the Alexandria database"}, "ground_state": {"method": "r²SCAN", "program": "dft", "energy_above_hull_meV_per_atom": 0, "magnetic_order": "antiferromagnetic"}, "notes_on_the_results": {"notes": ["By Löwdin's projections, Co's d orbitals hold 7.46 electrons, and dxy + dx²−y² − (dxz + dyz)/2 − dz² is +0.11, with z along the axis of Vzz. These counts move charge from anions to cations, so they compare only between sites with like neighbours, and to about 0.03 electron. A positive imbalance makes Vzz more positive, but uneven p orbitals, which aren't counted, often outweigh it.", "Where the asymmetry is near 1, Vzz's sign and axis say little.", "The remaining notes are on the crystal's structure and ground state.", "In its magnetic order, a distortion strains the crystal by up to 0.3% and shifts atoms by up to 0.03 Å, which is averaged out in the structure that is given.", "Without a U, the gap in r²SCAN of a compound with moments on an open d shell can be several times too narrow."]}, "run_times": {"this_property": ["r²SCAN single point with electric field gradients (32 atoms, 100 k-points, spin-polarised): 28 s on 16 vCPUs (AMD EPYC).", "r²SCAN single point (32 atoms, 100 k-points, spin-polarised): 66 s on 16 vCPUs (AMD EPYC).", "Together these used 25 vCPU-minutes."]}}